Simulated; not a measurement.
{"formula": "LuNi", "space_group": "Pnma", "property": "relaxed structure and ground state", "method": {"name": "rev-vdW-DF2", "program": "VASP 6.6.1", "in_general": "The crystal is relaxed with density functional theory in VASP, a plane-wave PAW code, using rev-vdW-DF2, a nonlocal van der Waals functional, with spin. DFT starts from a learned potential's guess (PET-MAD or PET-OMat) where that lies near the starting structure, and from the starting structure too where the guess goes far. A few collinear magnetic orders are tried wherever a moment survives, and the relaxation keeps the starting symmetry unless such an order lowers it. All this is at 0 K, for perfectly ordered crystals, without zero-point energy, spin–orbit coupling or a Hubbard U. VASP gives the energies, forces and stresses, and our own optimiser moves the atoms and the cell, with the stress corrected for the finite cutoff."}, "structure": {"cell": {"a": 6.832, "b": 4.057, "c": 5.291}, "sites": [["Lu", "4c", 0.1794, 0.25, 0.1327], ["Ni", "4c", 0.0375, 0.25, 0.6302]], "relaxed_in": "rev-vdW-DF2", "starting_structure": "a calculated one from the Materials Project", "before_relaxation": {"space_group": "Pnma", "cell": {"a": 6.887, "b": 4.015, "c": 5.297}, "sites": [["Lu", "4c", 0.1798, 0.25, 0.1321], ["Ni", "4c", 0.0355, 0.25, 0.626]]}}, "values": {"volume_Å3_per_atom": 18.33, "density_g_per_cm3": 10.58, "formation_energy_eV_per_atom": -0.522, "band_gap_eV": 0.0, "magnetic_order": "none"}, "notes_on_the_results": {"notes": ["Relaxed LuNi: space group Pnma, 8 atoms in the primitive cell, 18.33 Å³ per atom, 10.58 g/cm³", "Neighbours: Lu has 7 Ni (2 at 2.80, 4 at 2.81 and 1 at 2.83 Å) and 8 Lu (4 at 3.47, 2 at 3.48 and 2 at 3.63 Å). Ni has 2 Ni at 2.50 Å (108° apart) and 7 Lu (2 at 2.80, 4 at 2.81 and 1 at 2.83 Å).", "Formation energy: −0.522 eV per atom, from hcp Lu (space group P6_3/mmc) and ferromagnetic fcc Ni (space group Fm-3m).", "Magnetism: no moments. No lower state came from starting with parallel spins.", "Band gap (rev-vdW-DF2): none, so it is a metal. The density of states at the Fermi level, averaged over about 0.1 eV, is 0.65 per eV per atom."]}, "run_times": {"this_calculation": ["VASP, rev-vdW-DF2 single point, 5 runs (8 atoms): from 78 s (36 k-points, spin-polarised, light settings) to 4.3 min (320 k-points) on 16 vCPUs, summing to 14 min.", "The learned potential PET-OMat, finite-difference Hessian to precondition DFT's relaxation, 2 runs (8 atoms): 7 to 8 s each on 4 vCPUs (Intel Xeon).", "VASP, rev-vdW-DF2 relaxation, 2 runs (8 atoms): 4.6 min (120 k-points, 4 steps) and 10 min (320 k-points, 3 steps) on 16 vCPUs.", "VASP, rev-vdW-DF2 single point with band energies (8 atoms, 280 k-points, bands at 170 k-points): 7.2 min on 16 vCPUs (Intel Xeon).", "Together these used 9.7 vCPU-hours."]}}